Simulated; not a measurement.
{"formula": "Ca4Cu3Ge", "space_group": "Pmm2", "property": "optical response and colour of a metal", "method": {"name": "r²SCAN", "program": "dft", "known_error": "In our tests on 21 metals, its reflectance near 633 nm missed the measured one by 4 percentage points in the median, but by 19 to 28 in copper, TiN and AuAl₂, and in an earlier test by 38 in VN."}, "notes": ["The spectrum is that of independent particles, without local fields or spin–orbit coupling. The free electrons' damping isn't calculated, but taken as 0.1 eV. The transitions between bands are smeared by 0.1 eV, and their lifetimes, which would smooth peaks and dips, are left out.", "A reflectance is a flat surface's at normal incidence, and the colour is that of its mirror reflection in daylight. They and ε are means over polarisations. The film is free-standing and has that mean ε, and the sunlight is AM1.5G. The sphere is far smaller than the wavelength, and a value for a range is a mean over photon energy.", "r²SCAN puts the filled d bands of Cu too high, so any transitions from them begin too low, in a true metal by some tenths of an eV.", "The lowest plasmon is taken as the first energy at which ε₁ rises through zero with an ε₂ under 2, or under 5 if that zero is sharp. The strongest peak of energy loss can lie far higher. Over 8 eV ε₁ often grazes zero, so the plasmon can be many eV wide, and another zero could have counted. Its energy hasn't been tested against measurement."], "structure": {"cell": {"a": 4.271, "b": 4.39, "c": 10.306}, "sites": [["Ca", "1a", 0, 0, 0], ["Ca", "1b", 0, 0.5, 0.4958], ["Ca", "1c", 0.5, 0, 0.2823], ["Ca", "1d", 0.5, 0.5, 0.784], ["Cu", "1a", 0, 0, 0.6934], ["Cu", "1b", 0, 0.5, 0.1924], ["Cu", "1c", 0.5, 0, 0.5853], ["Ge", "1d", 0.5, 0.5, 0.0845]], "relaxed_in": "r²SCAN", "starting_structure": "a calculated one from the Alexandria database"}, "values": {"unscreened_plasma_energy_of_free_electrons_eV": 3.24, "least_unscreened_plasma_energy_over_polarisations_eV": 2.08, "polarisation_of_plasmon_and_onset": "along a", "lowest_plasmon_eV": 10.97, "interband_onset_eV": null, "reflectance_percent": {"450 nm": 41, "550 nm": 52, "633 nm": 54, "650 nm": 54}, "permittivity_at_633_nm": {"ε1": -4.2, "ε2": 10}, "interband_ε2": {"0.5 eV": 60, "0.75 eV": 38, "1 eV": 22, "1.25 eV": 16, "1.5 eV": 16, "2 eV": 10, "3 eV": 7.4, "5 eV": 4.1}, "plasmonic_quality_−ε1/ε2_at_633_nm": 0.4, "colour_CIELAB": {"L*": 77, "a*": -2, "b*": 9, "C*": 9}, "sunlight_absorbed_by_an_opaque_piece_percent": 43, "daylight_through_a_10_nm_film_percent": 42, "width_of_hyperbolic_range_eV": 0.0, "absorption_of_a_small_sphere_in_water_um2_per_um3": {"400 to 700 nm": 30, "700 to 1350 nm": 8.2}, "mean_interband_ε2_from_800_to_2500_nm": 27}, "ground_state": {"method": "r²SCAN", "program": "dft", "energy_above_hull_meV_per_atom": 77, "magnetic_order": "none"}, "notes_on_the_results": {"notes": ["The free electrons' plasma energy is 3.24 eV (4.0 along a, 3.4 along b and 2.1 along c). The plasmon is given for light polarised along a, where the crystal conducts best. With the transitions between bands, the lowest plasmon lies at 10.97 eV, where that polarisation's ε₁ rises through zero and ε₂, with the free electrons' part, is 0.54.", "For light polarised along a, the ε₂ of the transitions between bands is already over 1 at 0.3 eV, the lowest energy that is looked at, so no onset is given. A clear window, in which it stays under 1 just above the plasmon, is looked for only where the plasmon lies under 5 eV.", "At 633 nm, by axis, ε is −11 + 9.1i along a, −0.76 + 8.5i along b and −1.1 + 13i along c. Depending on the polarisation, it reflects 70% along a, 41% along b and 49% along c, a contrast of 29 points.", "The absorption of a small sphere of it in water has no strong, clear peak between 0.5 and 5 eV, but rises to 105 μm² per μm³ by 5 eV. The sphere's plasmon needs ε₁ near −3.5 and a small ε₂.", "From 3.67 eV to 4.87 eV, ε₁ is negative for one polarisation and positive for another, and that is the widest of several such stretches. But to count as hyperbolic it has to be larger in size than ε₂ in both, and no such range is 0.05 eV wide. Within that stretch it comes nearest at 4.11 eV, where ε is −1.0 + 4.3i along a, 1.3 + 4.4i along b and −1.5 + 4.8i along c."]}, "run_times": {"this_property": ["r²SCAN single point with independent-particle optics (8 atoms, 294 k-points, 147-point k-mesh for the optics, 132 bands, k·p interpolation between the k-points): 1.8 min on 4 vCPUs (AMD EPYC)."]}}